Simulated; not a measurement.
{"formula": "ZnTiO3", "space_group": "R-3", "property": "spin–orbit splittings at the band edges", "method": {"name": "r²SCAN with spin–orbit coupling", "program": "dft", "known_error": "In our tests on 11 semiconductors with no atom heavier than tellurium, r²SCAN's split-off energies were typically 5% under the measured ones (in Carrier and Wei, arXiv:cond-mat/0403409), while its gaps are usually too narrow, and its spin splittings have had only one test against measurement (Sakano et al., arXiv:1205.3005)."}, "notes": ["The bands, and so the gap, were made self-consistent with spin–orbit coupling, with no atom moved.", "The crystal has an inversion, which with time reversal keeps every level twofold, so no band's spins are split.", "Coordinates of k are in the reciprocal axes of the conventional cell.", "The remaining notes are on the crystal's structure and ground state.", "In a wide-gap oxide of Ti, V, Nb, Ta, Mo or W, the gap in r²SCAN is typically 0 to 15% below the measured edge of absorption, by our tests."], "caution": "The crystal's structure or ground state is in some doubt; see the notes after the results.", "values": {"r²SCAN_gap_without_the_coupling_eV": 3.48, "r²SCAN_gap_with_the_coupling_eV": 3.48, "valence_top_at": "near k = (0.52, −0.43, 0.23)", "conduction_bottom_at": "near k = (0.07, 0.41, 0.29)", "valence_spin_splitting_meV": 0, "valence_spin_splitting_coefficient_α_eV_Å": 0, "conduction_spin_splitting_meV": 0, "conduction_spin_splitting_coefficient_α_eV_Å": 0}, "measured": ["Measured: band gap 3.1 eV."], "structure": {"cell": {"a": 5.071, "c": 13.872}, "sites": [["Zn", "6c", 0, 0, 0.1393], ["Ti", "6c", 0, 0, 0.3541], ["O", "18f", 0.0164, 0.3702, 0.9209]], "relaxed_in": "r²SCAN", "starting_structure": "a calculated one from the Materials Project"}, "ground_state": {"method": "r²SCAN", "program": "dft", "energy_above_hull_meV_per_atom": 9, "magnetic_order": "none"}, "notes_on_the_results": {"notes": ["Without the coupling, neither edge is a threefold level that lies clear of the other bands, so no split-off energy is given.", "The remaining notes are on the crystal's structure and ground state.", "Only estimates put some other structures of this formula higher, so one may still be lower. They rest partly on a stored DFT result in the DFT code's r²SCAN, and partly on structures that a learned potential relaxed, and DFT didn't."]}, "run_times": {"this_property": ["r²SCAN+SOC single point with band energies (10 atoms, 98 k-points, with a search for the band edges): 78 s on 16 vCPUs (Intel Xeon)."]}}